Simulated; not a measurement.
{"formula": "MgNi2O4", "space_group": "C2/m", "property": "band gap and magnetic moments under pressure", "method": {"name": "r²SCAN+U (U = 2.4 eV on Ni), from cells of slightly less and more volume with the shape and atoms relaxed, at 0 K", "program": "dft", "known_error": "In our tests of r²SCAN on nine mostly stiff crystals without moments, the gap's dE/d ln V was on average 1.0 eV from the measured one and its dE/dP 7 meV per GPa, though a soft crystal's error per GPa can be many times that, and those tests say nothing of a magnet's slopes."}, "notes": ["The remaining notes are on the crystal's structure and ground state.", "In our tests on oxides of divalent Mn or Ni, the gap in r²SCAN with a U was mostly too narrow, by up to 1.8 eV.", "r²SCAN+U can choose the wrong magnetic order, or give one to a crystal that really has none.", "With a U, an order of the d orbitals can distort a crystal far more than it really does."], "caution": "Some of these results are doubtful; see the notes after them.", "values": {"gap_slope_with_pressure_meV_per_GPa": null, "gap_slope_with_log_volume_eV": null, "log_moment_slope_with_log_volume": 0.49, "hydrostatic_bulk_modulus_GPa": 181}, "structure": {"cell": {"a": 10.043, "b": 5.803, "c": 5.889, "beta": 125.81}, "sites": [["Mg", "4i", 0.3749, 0, 0.6018], ["Ni", "2a", 0, 0, 0], ["Ni", "2c", 0, 0, 0.5], ["Ni", "4e", 0.25, 0.25, 0], ["O", "4i", 0.2307, 0, 0.7245], ["O", "4i", 0.2455, 0, 0.1949], ["O", "8j", 0.0161, 0.2237, 0.7468]], "relaxed_in": "r²SCAN+U (U = 2.4 eV on Ni)", "starting_structure": "a calculated one from the Materials Project"}, "ground_state": {"method": "r²SCAN+U", "program": "dft", "energy_above_hull_meV_per_atom": 40, "band_gap_eV": 0.44, "magnetic_order": "antiferromagnetic", "kind_of_order_is_decided_in_this_method": false}, "notes_on_the_results": {"notes": ["With 2% less and more volume (steps of 0.02 in ln V), and the shape and atoms relaxed, in the same magnetic order, the pressure changes by +3.78 and −3.46 GPa, which is a bulk modulus of 181 GPa. Each 1% of volume changes a by 0.31%, b by 0.36% and c by 0.34%, and the angles too.", "The r²SCAN+U gap changes by −25 meV when squeezed and by +3 meV when stretched. Those make no single slope, as the top of the valence bands moves to another k-point when stretched. The squeezed side alone gives a dE/d ln V of 1.25 eV and the stretched side 0.13, and neither counts as a result.", "The least direct gap changes by −19 meV when squeezed and by +16 meV when stretched, so its dE/d ln V is 0.87 eV and its dE/dP is −4.8 meV per GPa.", "The integral of the spin density's size, which is 0.33 μB per atom, changes by −0.92% when squeezed and by +1.02% when stretched, so d ln m/d ln V is 0.49.", "A slope of under 1 eV in the volume is within the method's error, so even its sign is unsure.", "The remaining notes are on the crystal's structure and ground state.", "The crystal's relaxation began in space group Fd-3m with 14 atoms in the primitive cell, and didn't keep that symmetry.", "Another structure of this formula, one from our own calculations in space group Imma, lies 37 meV per atom below the crystal.", "Against the structure on which the magnetic orders were first compared, the lowest one's relaxation strains the crystal by up to 1.2% and shifts atoms by up to 0.14 Å."]}, "run_times": {"this_property": ["r²SCAN+U relaxation in a fixed cell, 7 runs (28 atoms, 192 k-points, spin-polarised): from 38 s (1 step) to 1.8 min (5 steps) on 16 vCPUs (AMD EPYC), summing to 8.9 min.", "r²SCAN+U single point with band energies, 3 runs (28 atoms, 192 k-points, spin-polarised): from 36 s to 40 s (both of those: bands at 40 k-points) on 16 vCPUs (AMD EPYC), summing to 1.9 min.", "Together these used 2.9 vCPU-hours."]}}